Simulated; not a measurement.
{"formula": "TiNiIn5", "space_group": "P4/mmm", "property": "orbital make-up of the electronic states", "method": {"name": "r²SCAN, with Löwdin's projections of the states", "program": "our DFT code", "known_error": "In our tests on 61 crystals, our DFT code and VASP agreed within 0.05 eV on a centre and 1 point on a share nine times in ten, but another choice of orbitals often changes a share by 10 to 60% of itself, and typically moves a centre by 0.1 eV, or by 0.3 for an early metal's d and 0.7 for a metal's p."}, "notes": ["Our DFT code projects the states on free atoms' orbitals, made orthogonal by Löwdin's method, and our own script averages over energy, so counts and shares are approximate.", "A shell's centre is the mean energy of the middle 80% of its filled states, over all its element's atoms, and its marks are the means around their 10% and 90% points. Its count includes its share of the bonds, so a formally empty shell has one too.", "Energies are from the Fermi level, and states are counted down to −12 eV, or −17 for Ti 3d, In 5s and In 5p. A shell may have gaps between its marks, so its centre is a mean and needn't be a level. Weight in a distant band can pull a mark far out, and the centre too.", "Densities of states are of both spins, and are converged to about 5%, except beside narrow peaks and in dips. Those at the Fermi level are averaged over about 0.1 eV, so beside a steep edge they take in its tail.", "The rest of the states lies in shells that aren't named, such as most elements' outer s, or in no orbital, as between the atoms. Most metals' empty p shells aren't projected on, so their neighbours' counts and shares take in part of that weight.", "These states are calculated without spin–orbit coupling, which would split In 5p."], "caution": "The crystal's structure or ground state is in some doubt; see the notes after the results.", "structure": {"cell": {"a": 4.509, "c": 7.055}, "sites": [["Ti", "1a", 0, 0, 0], ["Ni", "1b", 0, 0, 0.5], ["In", "1c", 0.5, 0.5, 0], ["In", "4i", 0, 0.5, 0.2926]], "relaxed_in": "r²SCAN", "starting_structure": "a calculated one from the Alexandria database"}, "values": {"filled_shells": {"Ti 3d": {"electrons_per_atom": 3.0, "centre_eV": -1.55, "lower_mark_eV": -4.4, "upper_mark_eV": -0.3}, "Ni 3d": {"electrons_per_atom": 8.9, "centre_eV": -2.21, "lower_mark_eV": -3.2, "upper_mark_eV": -1.3}, "In 5s": {"electrons_per_atom": 1.1, "centre_eV": -6.29, "lower_mark_eV": -9.6, "upper_mark_eV": -2.4}, "In 5p": {"electrons_per_atom": 2.1, "centre_eV": -3.97, "lower_mark_eV": -8.3, "upper_mark_eV": -1.1}}, "states_at_the_fermi_level_per_eV_per_atom": 0.33, "mean_states_per_eV_per_atom_in_ranges_from_the_fermi_level": {"−1.5 to 0 eV": 0.45, "−0.3 to 0 eV": 0.36, "0 to 0.3 eV": 0.51, "0 to 1.5 eV": 0.7}, "shares_at_the_fermi_level_percent": {"Ti 3d": 36, "In 5p": 32, "Ni 3d": 14, "In 5s": 13, "the rest": 5}, "states_at_the_fermi_level_per_eV_per_atom_of_its_element": {"Ti 3d": 0.82, "Ni 3d": 0.33, "In 5s": 0.059, "In 5p": 0.15}}, "ground_state": {"method": "r²SCAN", "program": "our DFT code", "energy_above_hull_meV_per_atom": 92, "magnetic_order": "antiferromagnetic"}, "notes_on_the_results": {"notes": ["Within 1.5 eV of the Fermi level the density of states, per eV and atom and averaged over about 0.1 eV, is highest (0.92) at +0.65 eV. Within 1.5 eV of the Fermi level it is lowest (0.29) at −0.05 eV.", "The remaining notes are on the crystal's structure and ground state.", "Only some starts reach its moments, and DFT often gives such a metal moments that the real one lacks, so this one's may not be real."]}, "run_times": {"this_property": ["Our DFT code, r²SCAN single point with density of states (14 atoms, 180 k-points, 1,210-point k-mesh for the density of states, spin-polarised): 59 s on 16 vCPUs (Intel Xeon)."]}}